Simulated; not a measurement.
{"series": "on hydroxylated monoclinic HfO₂(-111), with 2.3 terminal OH and 2.3 bridging OH per nm²: H₂O replaces one Cl of grafted HfCl₄", "what_changes": "the number of ligands lost to the surface before", "about": "These values are gathered from the members' own records, and the series may have further members that aren't given here. A pair of members is compared in the methods that have both. The methods disagree on it if two put it in opposite orders, each by more than any stated margin, and it's otherwise too close to tell if one is within that margin. Signs are counted likewise. A percentage is null where the mean size is within the margin. Agreement between methods doesn't show that they're right.", "quantities": [{"quantity": "the adsorption energy, in eV", "methods_and_checks": ["Plane-wave PAW DFT on slabs in the DFT code, with no zero-point terms. A learned potential proposed the structures, r²SCAN+rVV10 converged them, and any other method is a single point on those. This sort of step missed our check against measurements. Against 4 measured apparent activation energies, of silanes with silica's OH and of water with Al–CH₃, with zero-point terms added, r²SCAN+rVV10 was off by 0.27 eV on average (31% of their mean size), and too low in 2. On the same structures the error was 0.26 eV (30%) in HSE06-D3(BJ), 0.28 eV (33%) in rev-vdW-DF2, 0.48 eV (56%) in RPBE. Of 5 differences over 0.3 eV between those cases, r²SCAN+rVV10 had the right sign in 3, and was off by 0.45 eV (55%) on average. One reference was measured in supercritical CO₂, and one is our slope through two measured rates. No barrier of a metal precursor, or on a nitride, was checked. As a rough test of energies, one molecule's ligand exchanges in r²SCAN+rVV10 released this share of a whole cycle's measured heat, which includes the film's condensation: 72% for Al₂O₃. RPBE has no dispersion term, so can put a state that dispersion binds, as it does a large adsorbed molecule, far too high. The methods' agreement is therefore also counted without it."], "members": [{"member": "1", "r²SCAN+rVV10": -1.45, "HSE06-D3(BJ)": -1.37, "rev-vdW-DF2": -1.28, "RPBE": -0.74, "ωB97M-V": -1.45}, {"member": "2", "note": "Its own record lists a doubt.", "r²SCAN+rVV10": -1.6, "HSE06-D3(BJ)": -1.51, "rev-vdW-DF2": -1.41, "RPBE": -0.86, "ωB97M-V": -1.55}], "agreement": {"margin": 0.03, "all methods but RPBE": {"on_each_member's_sign": {"agree": 2, "disagree": 0}, "on_each_pair's_order": {"agree": 1, "disagree": 0}}, "all methods": {"on_each_member's_sign": {"agree": 2, "disagree": 0}, "on_each_pair's_order": {"agree": 1, "disagree": 0}}, "HSE06-D3(BJ) against r²SCAN+rVV10": {"on_each_member's_sign": {"agree": 2, "disagree": 0}, "on_each_pair's_order": {"agree": 1, "disagree": 0}, "mean_difference": 0.085, "mean_absolute_difference_as_percent_of_the_mean_size": 5.6, "mean_absolute_difference_in_changes_between_members_as_percent_of_their_mean_size": 6.7}, "rev-vdW-DF2 against r²SCAN+rVV10": {"on_each_member's_sign": {"agree": 2, "disagree": 0}, "on_each_pair's_order": {"agree": 1, "disagree": 0}, "mean_difference": 0.18, "mean_absolute_difference_as_percent_of_the_mean_size": 11.8, "mean_absolute_difference_in_changes_between_members_as_percent_of_their_mean_size": 13.3}, "ωB97M-V against r²SCAN+rVV10": {"on_each_member's_sign": {"agree": 2, "disagree": 0}, "on_each_pair's_order": {"agree": 1, "disagree": 0}, "mean_difference": 0.025, "mean_absolute_difference_as_percent_of_the_mean_size": 1.6, "mean_absolute_difference_in_changes_between_members_as_percent_of_their_mean_size": 33.3}, "RPBE against r²SCAN+rVV10": {"on_each_member's_sign": {"agree": 2, "disagree": 0}, "on_each_pair's_order": {"agree": 1, "disagree": 0}, "mean_difference": 0.725, "mean_absolute_difference_as_percent_of_the_mean_size": 47.5, "mean_absolute_difference_in_changes_between_members_as_percent_of_their_mean_size": 20.0}}}, {"quantity": "the reaction energy, in eV", "methods_and_checks": ["Plane-wave PAW DFT on slabs in the DFT code, with no zero-point terms. A learned potential proposed the structures, r²SCAN+rVV10 converged them, and any other method is a single point on those. This sort of step missed our check against measurements. Against 4 measured apparent activation energies, of silanes with silica's OH and of water with Al–CH₃, with zero-point terms added, r²SCAN+rVV10 was off by 0.27 eV on average (31% of their mean size), and too low in 2. On the same structures the error was 0.26 eV (30%) in HSE06-D3(BJ), 0.28 eV (33%) in rev-vdW-DF2, 0.48 eV (56%) in RPBE. Of 5 differences over 0.3 eV between those cases, r²SCAN+rVV10 had the right sign in 3, and was off by 0.45 eV (55%) on average. One reference was measured in supercritical CO₂, and one is our slope through two measured rates. No barrier of a metal precursor, or on a nitride, was checked. As a rough test of energies, one molecule's ligand exchanges in r²SCAN+rVV10 released this share of a whole cycle's measured heat, which includes the film's condensation: 72% for Al₂O₃. RPBE has no dispersion term, so can put a state that dispersion binds, as it does a large adsorbed molecule, far too high. The methods' agreement is therefore also counted without it."], "members": [{"member": "1", "r²SCAN+rVV10": -0.15, "HSE06-D3(BJ)": -0.03, "rev-vdW-DF2": -0.14, "RPBE": -0.15, "ωB97M-V": -0.14}, {"member": "2", "note": "Its own record lists a doubt.", "r²SCAN+rVV10": 0.35, "HSE06-D3(BJ)": 0.43, "rev-vdW-DF2": 0.27, "RPBE": 0.15, "ωB97M-V": 0.38}], "agreement": {"margin": 0.03, "all methods but RPBE": {"on_each_member's_sign": {"agree": 1, "disagree": 0, "too_close_to_tell": 1}, "on_each_pair's_order": {"agree": 1, "disagree": 0}}, "all methods": {"on_each_member's_sign": {"agree": 1, "disagree": 0, "too_close_to_tell": 1}, "on_each_pair's_order": {"agree": 1, "disagree": 0}}, "HSE06-D3(BJ) against r²SCAN+rVV10": {"on_each_member's_sign": {"agree": 1, "disagree": 0, "too_close_to_tell": 1}, "on_each_pair's_order": {"agree": 1, "disagree": 0}, "mean_difference": 0.1, "mean_absolute_difference_as_percent_of_the_mean_size": 40.0, "mean_absolute_difference_in_changes_between_members_as_percent_of_their_mean_size": 8.0}, "rev-vdW-DF2 against r²SCAN+rVV10": {"on_each_member's_sign": {"agree": 2, "disagree": 0}, "on_each_pair's_order": {"agree": 1, "disagree": 0}, "mean_difference": -0.035, "mean_absolute_difference_as_percent_of_the_mean_size": 18.0, "mean_absolute_difference_in_changes_between_members_as_percent_of_their_mean_size": 18.0}, "ωB97M-V against r²SCAN+rVV10": {"on_each_member's_sign": {"agree": 2, "disagree": 0}, "on_each_pair's_order": {"agree": 1, "disagree": 0}, "mean_difference": 0.02, "mean_absolute_difference_as_percent_of_the_mean_size": 8.0, "mean_absolute_difference_in_changes_between_members_as_percent_of_their_mean_size": 4.0}, "RPBE against r²SCAN+rVV10": {"on_each_member's_sign": {"agree": 2, "disagree": 0}, "on_each_pair's_order": {"agree": 1, "disagree": 0}, "mean_difference": -0.1, "mean_absolute_difference_as_percent_of_the_mean_size": 40.0, "mean_absolute_difference_in_changes_between_members_as_percent_of_their_mean_size": 40.0}}}]}